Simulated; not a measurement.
{"reaction": "In(dmap) + H2O → In(OH) + Hdmap", "what": "Exchange of dmap in (1-dimethylamino-2-propoxo)indium with H2O, in the gas", "ligands": {"dmap": "1-dimethylamino-2-propoxo", "OH": "hydroxo"}, "about": "Each species is calculated as one uncharged molecule in vacuum, in its lowest form found, whatever its form in a real solid, liquid or vapour. Molecules are chosen to fill series, and some have never been made.", "series": ["Exchange of dmap in M(dmap) with H2O, in the gas", "Exchange of X in InX with H2O, in the gas"], "method": {"program": "The DFT code, in Gaussian basis sets, with all electrons and scalar relativity (X2C).", "structures": "Shapes, conformers and spins were searched with the learned potential OrbMol-v2. The lowest few of each spin were then relaxed in PBE0-D3(BJ), which also gave the harmonic vibrations. That used x2c-TZVPPall on C and H, and the energies' basis on other atoms.", "energies": "Single points on those structures, each with a search for lower electronic states, in x2c-TZVPPall (quadruple zeta from K on) with added diffuse functions, and with no counterpoise correction. Open shells are unrestricted, and so is a singlet where that lowers it. Each species has the spin that is lowest in ωB97M-V, which is the main method. ωB97M(2) is a double hybrid.", "CCSD(T)": "On restricted Hartree–Fock orbitals, in x2c-TZVPPall, plus MP2's change on going to x2c-QZVPPall with added diffuse functions. Hf to Hg instead have cc-pwCVTZ-PP and cc-pwCVQZ-PP, with core potentials. The valence is correlated, with any shells just under it, and the rest is frozen. It isn't extrapolated to a complete basis.", "thermal_terms": "An ideal gas at 1 bar, of rigid rotors with PBE0-D3(BJ)'s unscaled harmonic vibrations. The entropy of modes under about 100 cm⁻¹ is damped by Grimme's formula. Only one conformer counts, so entropies and free energies of floppy molecules are rough. All the methods share these terms, and the spin–orbit shift.", "charges_and_bond_orders": "Intrinsic charges and spin populations come from the DFT code's own form of intrinsic atomic orbitals, and bond orders are Wiberg–Mayer indices in similar orbitals.", "spin_orbit_coupling": "Its shift is that of self-consistent two-component PBE0, in a triple-zeta basis with spin–orbit core potentials on heavy atoms. A light degenerate radical has its first-order lowering instead, and a free F, Cl or Br atom has its hydride's shift plus that lowering (an atom's from the DFT code's built-in PBE atom)."}, "check_against_measurements": "This reaction counts as unchecked, as the check had too few cases like it. On 30 measured exchange enthalpies (nearly all the mean, per ligand, of replacing all of a centre's halides, methyls or hydrides with HF or water), ωB97M-V is off by a mean of 5 kJ/mol (11%), and passes the marks that were set beforehand.", "check_of_the_search": "Of 139 random reactions that were searched again, with 2.5 times the effort and other random starts, 0 of 263 species and 2 of 32 saddles came out over 4 kJ/mol lower. The largest fall in a barrier was 41 kJ/mol (13%). The reaction enthalpies moved by a mean of 0.1 kJ/mol (0.04%). That leaves out 1 whose repeat hadn't ended.", "products_less_reactants": {"enthalpy_at_298_K_kJ_per_mol": {"ωB97M-V": 34.1, "PBE0-D3(BJ)": 35.0, "r²SCAN-D4": 38.6, "ωB97M(2)": 37.4, "CCSD(T)": 39.8}, "agreement": "The 5 values agree on its sign. They span 6 kJ/mol, or 17% of ωB97M-V's.", "its_parts_kJ_per_mol": {"ωB97M-V electronic energy": 34.0, "spin–orbit shift": 0.0, "PBE0-D3(BJ) zero-point energy": 2.6, "heating to 298 K": -2.6}, "PBE0-D3(BJ)_entropy_at_298_K_J_per_mol_K": 24, "ωB97M-V_Gibbs_energy_at_1_bar_kJ_per_mol": {"298 K": 27, "500 K": 22, "700 K": 17}, "D3(BJ)_dispersion's_part_of_PBE0's_value_kJ_per_mol": 9.9}, "barrier": {"path": "One step, in the reactant's spin, in which one molecule of the co-reactant binds to the centre, and passes a hydrogen to the leaving ligand's donor atom. No other mechanism was searched, and one may be faster. Any complex of the two reactants isn't calculated here. Where a Lewis acid meets a base such as NH3 or H2O, the barrier from their complex can be higher by 100 kJ/mol or more.", "search": "It's the lowest found in 16 tries with the learned potential OrbMol-v2, refined in PBE0-D3(BJ). Only the potential's own saddle, which lies close by, was followed downhill to both sides.", "check_against_measurements": "This kind of step is unchecked, as the check had no such case. A check on 9 measured activation energies (of β-hydride elimination from alkyls of B, Al and Ga, and of the decay of SiH4, Si2H6 and GeH4) missed its marks, as only 5 gave a saddle in PBE0. With ωB97M-V added for such saddles, 9 of the same cases give one, and ωB97M-V is off by a mean of 10 kJ/mol (6.3%), and most on Si2H6, whose saddle lies under its products. Its changes between like molecules are 83% off, and too few are clear for a verdict.", "notes": ["The saddle lies below the separate reactants, which first bind to each other.", "In enthalpy the saddle lies below the separate products, so parting those takes more than this barrier."], "from_the_separate_reactants_to_the_saddle_without_tunnelling": {"enthalpy_at_298_K_kJ_per_mol": {"ωB97M-V": -38.6, "PBE0-D3(BJ)": -40.6, "r²SCAN-D4": -49.8, "ωB97M(2)": -35.8, "CCSD(T)": -35.3}, "agreement": "The 5 values agree on its sign. They span 14 kJ/mol, or 38% of ωB97M-V's.", "its_parts_kJ_per_mol": {"ωB97M-V electronic energy": -33.2, "spin–orbit shift": 0.2, "PBE0-D3(BJ) zero-point energy": -0.2, "heating to 298 K": -5.4}, "PBE0-D3(BJ)_entropy_at_298_K_J_per_mol_K": -159, "ωB97M-V_Gibbs_energy_at_1_bar_kJ_per_mol": {"298 K": 9, "500 K": 41, "700 K": 73}, "D3(BJ)_dispersion's_part_of_PBE0's_value_kJ_per_mol": -6.9}, "saddle_in_PBE0-D3(BJ)": {"imaginary_wavenumber_cm⁻¹": 691, "breaking": [{"bond": "O–H", "length_Å": 1.2, "order": 0.43}, {"bond": "In–O", "length_Å": 2.337, "order": 0.35}], "forming": [{"bond": "O–H", "length_Å": 1.212, "order": 0.41}, {"bond": "In–O", "length_Å": 2.336, "order": 0.38}], "moving_hydrogen's_intrinsic_charge_e": 0.35, "centre's_intrinsic_charge_e": 0.42, "atoms_Å": "In 0.000 0.000 0.000; O -0.043 -0.228 -2.325; C 0.382 -1.451 -2.854; C 0.667 -1.334 -4.341; C 1.626 -1.945 -2.120; N 1.428 -2.034 -0.675; C 0.677 -3.221 -0.304; C 2.695 -1.982 0.036; H -0.427 -2.184 -2.722; H -0.219 -0.965 -4.857; H 1.481 -0.626 -4.515; H 0.947 -2.297 -4.774; H 2.426 -1.223 -2.297; H 1.952 -2.916 -2.522; H -0.284 -3.236 -0.818; H 1.223 -4.140 -0.560; H 0.486 -3.216 0.770; H 3.347 -2.826 -0.231; H 2.515 -2.017 1.112; H 3.204 -1.049 -0.204; O 1.639 1.048 -1.293; H 0.881 0.507 -2.050; H 1.640 2.002 -1.377"}}, "rates": {"method": "Transition-state theory for this one path, with no tunnelling or recrossing, for a free precursor molecule in 100 Pa of the co-reactant. It's capped where the step or its reverse would outrun the collisions of hard spheres 5 Å across. Where the two bind by over about 90 kJ/mol, most of the precursor can be held as their complex, and reacts more slowly than this. It's the forward rate alone, in the high-pressure limit, so a small molecule at a reactor's pressure can be far slower, and a surface far faster. The rates aren't checked against measurements, and an error of 10 kJ/mol changes one 8-fold at 300 °C. The methods share their entropies, whose error can be tenfold too, and isn't in the spread.", "200 °C": {"log10_of_the_rate_per_s": {"ωB97M-V": 4.2, "PBE0-D3(BJ)": 4.1, "r²SCAN-D4": 3.7, "ωB97M(2)": 3.9, "CCSD(T)": 3.6}, "spread_across_methods_in_powers_of_ten": 0.6, "in_ωB97M-V": {"set_by": "the products' parting", "ΔH_kJ_per_mol": 33, "log10_of_the_prefactor_of_exp(−ΔH/RT)_per_s": 7.9}}, "300 °C": {"log10_of_the_rate_per_s": {"ωB97M-V": 4.8, "PBE0-D3(BJ)": 4.8, "r²SCAN-D4": 4.4, "ωB97M(2)": 4.5, "CCSD(T)": 4.3}, "spread_across_methods_in_powers_of_ten": 0.5, "in_ωB97M-V": {"set_by": "the products' parting", "ΔH_kJ_per_mol": 33, "log10_of_the_prefactor_of_exp(−ΔH/RT)_per_s": 7.9}}, "400 °C": {"log10_of_the_rate_per_s": {"ωB97M-V": 4.8, "PBE0-D3(BJ)": 4.9, "r²SCAN-D4": 4.9, "ωB97M(2)": 4.6, "CCSD(T)": 4.5}, "spread_across_methods_in_powers_of_ten": 0.4, "in_ωB97M-V": {"set_by": "the saddle", "ΔH_kJ_per_mol": -37, "log10_of_the_prefactor_of_exp(−ΔH/RT)_per_s": 1.9}}}, "species": [{"species": "In(dmap)", "name": "(1-dimethylamino-2-propoxo)indium", "formula": "C5H12InNO", "spin": "singlet", "spins_tried": ["singlet", "triplet"], "starts_relaxed": {"by the learned potential": 30, "by DFT, until clearly higher": 2}, "in_PBE0-D3(BJ)": {"bonds_to_the_centre": [{"ligand": "dmap", "count": 1, "binds": "by 2 of its 2 possible donor atoms", "distances_Å": {"In–O": 2.074, "In–N": 2.583}, "sum_of_those_bonds'_orders": 0.99, "ligand's_intrinsic_charge_e": -0.41}], "angles_degrees": {"N–In–O": [73]}, "centre's_charge_e": {"intrinsic": 0.41, "Bader": 0.67}, "dipole_moment_D": 3.76, "highest_filled_level_eV": -5.85, "orbital_gap_eV": 4.89, "zero_point_energy_kJ_per_mol": 449.7, "entropy_at_298_K_J_per_mol_K": 422, "strongest_harmonic_infrared_bands_[cm⁻¹,km/mol]": [[968, 54], [1122, 50], [1176, 102], [2910, 68], [2991, 154]], "atoms_Å": "In 0.000 0.000 0.000; O -1.099 -0.374 -1.718; C -1.083 -1.577 -2.399; C -1.223 -1.356 -3.897; C 0.204 -2.353 -2.120; N 0.509 -2.435 -0.695; C -0.441 -3.271 0.020; C 1.867 -2.888 -0.463; H -1.935 -2.207 -2.085; H -2.150 -0.819 -4.100; H -0.393 -0.747 -4.264; H -1.240 -2.300 -4.449; H 1.031 -1.819 -2.599; H 0.155 -3.361 -2.563; H -1.451 -2.877 -0.097; H -0.428 -4.306 -0.349; H -0.193 -3.280 1.082; H 2.030 -3.909 -0.838; H 2.085 -2.876 0.606; H 2.570 -2.222 -0.966"}}, {"species": "H2O", "name": "water", "formula": "H2O", "smiles": "O", "spin": "singlet"}, {"species": "In(OH)", "name": "hydroxoindium", "formula": "HInO", "spin": "singlet", "spins_tried": ["singlet", "triplet"], "starts_relaxed": {"by the learned potential": 14, "by DFT, until clearly higher": 6}, "in_PBE0-D3(BJ)": {"bonds_to_the_centre": [{"ligand": "OH", "count": 1, "distances_Å": {"In–O": 2.022}, "bond_order": 0.86, "relaxed_force_constant_N_per_m": 235, "ligand's_intrinsic_charge_e": -0.54}], "centre's_charge_e": {"intrinsic": 0.55, "Bader": 0.71}, "dipole_moment_D": 1.95, "highest_filled_level_eV": -6.8, "orbital_gap_eV": 5.38, "zero_point_energy_kJ_per_mol": 29.4, "entropy_at_298_K_J_per_mol_K": 256, "strongest_harmonic_infrared_bands_[cm⁻¹,km/mol]": [[456, 91], [547, 93], [3920, 34]], "atoms_Å": "In 0.000 0.000 0.000; O -0.841 1.158 -1.429; H -0.394 1.818 -1.960"}}, {"species": "Hdmap", "name": "1-dimethylamino-2-propanol", "formula": "C5H13NO", "smiles": "C[C@H](O)CN(C)C", "spin": "singlet"}], "run_times": ["search over shapes, conformers and spins, with the learned potential OrbMol-v2, 4 runs (3 to 20 atoms): 10 to 134 s each on 4 vCPUs (AMD EPYC).", "PBE0-D3(BJ) relaxations and vibrations, in the DFT code, 2 runs (20 atoms): 37 to 280 s each on 8 vCPUs (AMD EPYC).", "single points in four functionals, with PBE0's charges and bond orders, in the DFT code, 3 runs (20 to 23 atoms): 79 to 239 s each on 8 vCPUs (AMD EPYC).", "PBE0-D3(BJ) relaxations and vibrations, in the DFT code, 2 runs (3 atoms): 7 to 111 s each on 4 vCPUs (AMD EPYC).", "single points in four functionals, with PBE0's charges and bond orders, in the DFT code, 2 runs (3 atoms): 13 to 49 s each on 4 vCPUs (AMD EPYC).", "PBE0 single points without and with spin–orbit coupling, in the DFT code, 2 runs (20 to 23 atoms): 14 to 24 s each on 8 vCPUs (AMD EPYC).", "CCSD(T) in a triple-zeta basis, and MP2 in a quadruple-zeta one, in the DFT code (20 atoms): 353 s on 32 vCPUs (AMD EPYC).", "PBE0 single points without and with spin–orbit coupling, in the DFT code, 3 runs (3 to 20 atoms): 3 to 7 s each on 4 vCPUs (AMD EPYC).", "CCSD(T) in a triple-zeta basis, and MP2 in a quadruple-zeta one, in the DFT code, 2 runs (3 atoms): 3 to 7 s each on 4 vCPUs (AMD EPYC).", "CCSD(T) in a triple-zeta basis, and MP2 in a quadruple-zeta one, in the DFT code (20 atoms): 149 s on 16 vCPUs (AMD EPYC).", "search for the saddle point, with the learned potential OrbMol-v2 (23 atoms): 442 s on 4 vCPUs (AMD EPYC).", "PBE0-D3(BJ) saddle search and vibrations, in the DFT code (23 atoms): 199 s on 8 vCPUs (AMD EPYC).", "CCSD(T) in a triple-zeta basis, and MP2 in a quadruple-zeta one, in the DFT code (23 atoms): 26 s on one H200."]}